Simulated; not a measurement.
{"formula": "SrI2", "space_group": "Pnma", "property": "effective masses", "method": {"name": "r²SCAN+rVV10 without spin–orbit coupling or phonons, as the bare bands' conductivity masses, averaged over each edge's carriers at 300 K", "program": "The DFT code and BoltzTraP2 26.3.1", "known_error": "In our tests against HSE06 with spin–orbit coupling, r²SCAN's mean masses were 8% off for the electrons of 12 semiconductors and 13% off for the holes of nine, which were mostly too light."}, "notes": ["A carrier's mass is the harmonic mean over directions.", "The distance to the next band is the least at one k-point, among the states within 0.1 eV of the edge.", "Spin–orbit coupling on its heavy atoms can change the masses markedly.", "The remaining notes are on the crystal's structure and ground state.", "The gap of a halide in r²SCAN+rVV10 is typically 25 to 35% too narrow, by our tests.", "With spin–orbit coupling a gap in r²SCAN+rVV10 is usually too narrow, so it needn't be nearer the real one than the gap without."], "values": {"electron_mass_mₑ": 0.74, "electron_masses_by_direction_mₑ": {"along b": 0.57, "along c": 0.84, "along a": 0.9}, "electron_density_of_states_mass_mₑ": 0.73, "effective_density_of_conduction_states_at_300_K_per_cm3": 1.6e+19, "conduction_bottom_at": "Γ", "distance_to_the_next_conduction_band_eV": 0.2, "hole_mass_mₑ": 1.4, "hole_masses_by_direction_mₑ": {"along a": 1.2, "along b": 1.4, "along c": 1.5}, "hole_density_of_states_mass_mₑ": 1.9, "effective_density_of_valence_states_at_300_K_per_cm3": 6.4e+19, "valence_top_at": "Γ", "distance_to_the_next_valence_band_eV": 0.0}, "structure": {"cell": {"a": 12.339, "b": 4.886, "c": 8.42}, "sites": [["Sr", "4c", 0.1712, 0.25, 0.13], ["I", "4c", 0.3808, 0.25, 0.8816], ["I", "4c", 0.3931, 0.25, 0.3726]], "relaxed_in": "r²SCAN+rVV10", "starting_structure": "a measured one from the Crystallography Open Database"}, "ground_state": {"method": "r²SCAN+rVV10", "program": "dft", "energy_above_hull_meV_per_atom": 0, "magnetic_order": "none"}, "run_times": {"this_property": ["r²SCAN+rVV10 single point with band energies, 6 runs (12 atoms, 24 k-points): from 10 s (bands at 38 k-points) to 31 s (bands at 320 k-points) on 16 vCPUs (AMD EPYC), summing to 2.2 min.", "BoltzTraP2, band interpolation and Boltzmann transport (12 atoms, 10 bands, 472 irreducible k-points): 15 s on 4 vCPUs (AMD EPYC).", "Together these used 36 vCPU-minutes."]}}